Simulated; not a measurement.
{"formula": "FrAmSe4", "space_group": "P4/nbm", "property": "plasma frequency and Fermi velocity", "method": {"name": "r²SCAN+rVV10", "program": "The DFT code and BoltzTraP2 26.3.1", "known_error": "In our tests on 28 metals, its plasma frequencies missed the measured ones by 13% in the median and were mostly too high, most of all in the magnets Fe and FeSn, at 1.7 and 2.6 times the measured."}, "notes": ["BoltzTraP2 interpolated the bands from 390 irreducible k-points. The sums over the Fermi surface are at 300 K, without spin–orbit coupling. The plasma frequency is Drude's, unscreened. All electrons are taken to have one mean free path λ, which isn't calculated. Correlations that make electrons heavier are left out.", "In reality an actinide's 5f bands are much changed by spin–orbit coupling and by correlation, which are left out, so these figures are only a rough guide wherever those bands reach the Fermi level.", "These are the figures of the magnetic order that is given, and can change much with that order.", "The remaining notes are on the crystal's structure and ground state.", "Nearly all the compounds of Am and Fr from which the hull is built are copies of like elements' compounds, so a missing competing phase is likelier than usual.", "A partly filled 5f shell has several states in r²SCAN, and a calculation can end in one that is up to 0.1 eV per atom above the lowest, with another gap and another ranking of the magnetic orders. In our tests against measurement, r²SCAN bound trivalent americium too weakly, by about 0.8 eV for each Am atom, and tetravalent by 0.4. So it can make americium divalent where it really isn't.", "The ground state's moments on americium are the spins alone, without the orbital moments that spin–orbit coupling brings. In trivalent americium, the usual kind, the orbital moment cancels the spin, so americium may really have no moment.", "r²SCAN puts the filled 5f levels of americium too high and the empty ones too low, which can close a gap, and then makes its magnetic order unreliable.", "r²SCAN+rVV10 can give a metal moments that are too large, or that the real one lacks, and can choose the wrong order."], "caution": "Some of these results are doubtful; see the notes after them.", "values": {"plasma_frequency_eV": 0.81, "rms_fermi_velocity_1e5_m_per_s": 1.68, "resistivity_times_mean_free_path_1e-16_ohm_m2": 151, "lowest_plasma_frequency_eV": 0.06, "highest_plasma_frequency_eV": 1.0, "resistivity_times_mean_free_path_along_best_axis_1e-16_ohm_m2": 102, "resistivity_times_mean_free_path_along_worst_axis_1e-16_ohm_m2": null, "spin_polarisation_of_current_percent": 18}, "structure": {"origin_choice": 2, "cell": {"a": 6.299, "c": 9.239}, "sites": [["Fr", "2a", 0.25, 0.25, 0], ["Am", "2b", 0.25, 0.25, 0.5], ["Se", "8m", 0.1159, 0.8841, 0.3072]], "relaxed_in": "r²SCAN+rVV10", "starting_structure": "a guess, made by putting other elements into another crystal's structure, with its cell estimated from like compounds, by learned potentials and a fit to DFT's volumes"}, "ground_state": {"method": "r²SCAN+rVV10", "program": "dft", "energy_above_hull_meV_per_atom": 2, "magnetic_order": "ferromagnetic", "kind_of_order_is_decided_in_this_method": false}, "notes_on_the_results": {"notes": ["The plasma frequency is 1.00 eV in the ab plane and 0.06 along c, with a root mean square of 0.81.", "The resistivity times λ is 102 × 10⁻¹⁶ Ω m² in the ab plane and 6000 along c, with a harmonic mean of 151. A product of over 999 isn't given as a value, since it is only rough, and the k-mesh's noise can make it far too low.", "The mean plasma frequency is 0.63 eV for the majority spin and 0.52 eV for the minority spin, which add in squares. In these sums the two spins have 0.24 and 0.03 states per eV and atom, with root-mean-square velocities of 1.38 and 3.13 × 10⁵ m/s. With one relaxation time, the current's spin polarisation is 18%, in favour of the majority spin.", "A plasma frequency under 0.2 eV may be mostly the k-mesh's noise.", "The remaining notes are on the crystal's structure and ground state.", "The magnetic order is undecided, since the lowest states are too close to rank with confidence.", "Spin–orbit coupling takes the ground state's density of states at the Fermi level from 0.39 to 0.56 per eV per atom. So large a change may come from a sharp peak, and is then unreliable."]}, "run_times": {"this_property": ["r²SCAN+rVV10 single point with band energies, 7 runs (12 atoms, 256 k-points, spin-polarised): from 1.8 min (bands at 160 k-points) to 4.4 min (bands at 390 k-points) on 16 vCPUs, summing to 19 min.", "BoltzTraP2, band interpolation and Boltzmann transport, 4 runs (12 atoms, 11 bands): from 3 s (30 irreducible k-points) to 5 s (390 irreducible k-points) on 4 vCPUs (AMD EPYC), summing to 15 s.", "Together these used 5.0 vCPU-hours."]}}